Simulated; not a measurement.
{"formula": "Cr5Ge3", "space_group": "I4/mcm", "property": "a calculation that gave no result", "of": {"calculation": "the Boltzmann equation for a metal", "settings": {"spin-orbit": false, "functional": "r2SCAN"}}, "method": {"name": "An attempt at harmonic phonons and their coupling to the electrons by linear response in r²SCAN, without spin–orbit coupling, and then at the Boltzmann equation", "program": "dft"}, "notes": ["The remaining notes are on the crystal's structure and ground state.", "r²SCAN can give a metal moments that are too large, or that the real one lacks, and can choose the wrong order.", "r²SCAN's large moments on Cr made several metals' volumes over 5% too large in our tests."], "caution": "The crystal's structure or ground state is in some doubt; see the notes after the results.", "structure": {"cell": {"a": 9.737, "c": 4.964}, "sites": [["Cr", "4b", 0, 0.5, 0.25], ["Cr", "16k", 0.0761, 0.2319, 0], ["Ge", "4a", 0, 0, 0.25], ["Ge", "8h", 0.1668, 0.6668, 0]], "relaxed_in": "r²SCAN", "starting_structure": "a calculated one from the Materials Project"}, "ground_state": {"method": "r²SCAN", "program": "dft", "energy_above_hull_meV_per_atom": 0, "magnetic_order": "antiferromagnetic"}, "notes_on_the_results": {"notes": ["It was stopped before it finished.", "The remaining notes are on the crystal's structure and ground state.", "In its magnetic order, a distortion shifts atoms by up to 0.08 Å, which is averaged out in the structure that is given."]}, "run_times": {"this_calculation": ["r²SCAN single point (16 atoms, 45 k-points): 9 s on 4 vCPUs (AMD EPYC).", "r²SCAN single point (16 atoms, 648 k-points): 12 s on 16 vCPUs (AMD EPYC).", "r²SCAN relaxation, 2 runs (16 atoms): 12 s (160 k-points, 7 steps) and 13 s (180 k-points, 2 steps) on 16 vCPUs (AMD EPYC).", "r²SCAN DFPT electron–phonon coupling with its ground state, Boltzmann resistivity and Eliashberg equations, unfinished (16 atoms, 6×6×6 k-mesh, 3×3×3 q-mesh): 20 h on 60 vCPUs (Intel Xeon).", "Together these used 1200 vCPU-hours."]}}